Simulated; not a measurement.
{"formula": "Y2In2SeS3", "space_group": "P3m1", "property": "orbital make-up of the electronic states", "method": {"name": "r²SCAN+rVV10, with Löwdin's projections of the states", "program": "our DFT code", "known_error": "In our tests on 61 crystals, our DFT code and VASP agreed within 0.05 eV on a centre and 1 point on a share nine times in ten, but another choice of orbitals often changes a share by 10 to 60% of itself, and typically moves a centre by 0.1 eV, or by 0.3 for an early metal's d and 0.7 for a metal's p."}, "notes": ["Our DFT code projects the states on free atoms' orbitals, made orthogonal by Löwdin's method, and our own script averages over energy, so counts and shares are approximate.", "A shell's centre is the mean energy of the middle 80% of its filled states, over all its element's atoms, and its marks are the means around their 10% and 90% points. Its count includes its share of the bonds, so a formally empty shell has one too.", "Energies are from the valence-band top, and states are counted down to −17 eV. A shell may have gaps between its marks, so its centre is a mean and needn't be a level. Weight in a distant band can pull a mark far out, and the centre too.", "The shares of the highest filled and the lowest empty state are means over any states that are degenerate with them. Those within 0.3 eV can differ, since a flatter band nearby can outweigh that state.", "The rest of the states lies in shells that aren't named, such as most elements' outer s, or in no orbital, as between the atoms. Most metals' empty p shells aren't projected on, so their neighbours' counts and shares take in part of that weight.", "The d shell of Y is wide enough to take in part of the neighbours' states, so its weight in the filled states can be too high.", "These states are calculated without spin–orbit coupling, which would split In 5p and Se 4p."], "caution": "The crystal's structure or ground state is in some doubt; see the notes after the results.", "structure": {"cell": {"a": 3.983, "c": 15.096}, "sites": [["Y", "1a", 0, 0, 0], ["Y", "1a", 0, 0, 0.4925], ["In", "1b", "1/3", "2/3", 0.2438], ["In", "1c", "2/3", "1/3", 0.7508], ["Se", "1b", "1/3", "2/3", 0.6049], ["S", "1b", "1/3", "2/3", 0.9022], ["S", "1c", "2/3", "1/3", 0.1015], ["S", "1c", "2/3", "1/3", 0.3953]], "relaxed_in": "r²SCAN+rVV10", "starting_structure": "a calculated one from the Open Quantum Materials Database"}, "values": {"filled_shells": {"Y 4d": {"electrons_per_atom": 1.8, "centre_eV": null, "lower_mark_eV": null, "upper_mark_eV": -1.6}, "In 5s": {"electrons_per_atom": 1.8, "centre_eV": -3.42, "lower_mark_eV": -5.9, "upper_mark_eV": -1.1}, "In 5p": {"electrons_per_atom": 0.9, "centre_eV": null, "lower_mark_eV": null, "upper_mark_eV": -2.5}, "Se 4p": {"electrons_per_atom": 4.6, "centre_eV": -2.88, "lower_mark_eV": -4.8, "upper_mark_eV": -1.5}, "S 3p": {"electrons_per_atom": 4.7, "centre_eV": -3.19, "lower_mark_eV": -4.8, "upper_mark_eV": -1.8}}, "shares_within_0.3_eV_of_the_valence_band_top_percent": {"S 3p": 46, "In 5s": 28, "Se 4p": 18, "Y 4d": 2, "In 5p": 1, "the rest": 4}, "shares_within_0.3_eV_of_the_conduction_band_bottom_percent": {"In 5p": 63, "S 3p": 12, "Y 4d": 10, "Se 4p": 2, "In 5s": 1, "the rest": 11}, "shares_of_the_highest_filled_state_percent": {"S 3p": 49, "In 5s": 29, "Se 4p": 19, "the rest": 3}, "shares_of_the_lowest_empty_state_percent": {"In 5p": 72, "S 3p": 9, "Y 4d": 8, "Se 4p": 2, "the rest": 9}}, "ground_state": {"method": "r²SCAN+rVV10", "program": "our DFT code", "energy_above_hull_meV_per_atom": 87, "magnetic_order": "none"}, "notes_on_the_results": {"notes": ["Part of Y 4d lies far down, among the s bands, which pull its lower mark down to −12.4 eV, and can pull its centre too, which comes out at −4.22 eV, so neither is given as a value.", "Part of In 5p lies far down, among the s bands, which pull its lower mark down to −12.9 eV, and can pull its centre too, which comes out at −5.22 eV, so neither is given as a value.", "The remaining notes are on the crystal's structure and ground state.", "At its size, the gap in r²SCAN+rVV10 is typically 20 to 40% too narrow, by our tests, and can be under half the real one."]}, "run_times": {"this_property": ["Our DFT code, r²SCAN+rVV10 single point with density of states (8 atoms, 147 k-points, 1,024-point k-mesh for the density of states): 20 s on 16 vCPUs (AMD EPYC)."]}}